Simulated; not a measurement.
{"formula": "Ba8RhPdPt2", "space_group": "Cmmm", "property": "Bader charges", "method": {"name": "r²SCAN, with Bader's analysis of the density", "program": "our DFT code", "known_error": "In our tests on over 100 crystals, our DFT code's and VASP's mean charges of an element differed by 0.01 e in the median, and by about 0.3 e at most, in perchlorates, where our DFT code's match a calculation with all the electrons."}, "notes": ["Sites are numbered by element in the order of the structure's list, and are given only where an element's atoms differ by 0.05 e or more.", "A Bader charge is not an oxidation state: in a salt it's usually smaller, and in an alloy it also counts how the atoms share the space.", "Our own script averages the atoms' charges, and gives any maximum of the density on a bond between two like atoms of a non-metal or metalloid to those atoms.", "Electrons between the atoms, as in an electride, count as an atom's unless the density has a maximum there.", "The values leave out spin–orbit coupling."], "values": {"mean_charges_e": {"Ba": 0.92, "Rh": -1.95, "Pd": -1.69, "Pt": -1.84}, "charges_of_unlike_sites_e": {"Ba1": 0.92, "Ba2": 0.95, "Ba3": 0.9}, "mean_basin_volumes_Å3": {"Ba": 41.1, "Rh": 47.1, "Pd": 47.5, "Pt": 47.5}}, "structure": {"cell": {"a": 10.564, "b": 10.594, "c": 9.262}, "sites": [["Ba", "4i", 0, 0.2951, 0], ["Ba", "4j", 0, 0.3034, 0.5], ["Ba", "8o", 0.1993, 0, 0.2422], ["Rh", "2a", 0, 0, 0], ["Pd", "2d", 0, 0, 0.5], ["Pt", "4l", 0, 0.5, 0.2484]], "relaxed_in": "r²SCAN", "starting_structure": "a calculated one from the Alexandria database"}, "ground_state": {"method": "r²SCAN", "program": "our DFT code", "energy_above_hull_meV_per_atom": 10, "magnetic_order": "none"}, "notes_on_the_results": {"notes": ["The remaining notes are on the crystal's structure and ground state.", "The crystal's relaxation began in space group P2/m with 12 atoms in the primitive cell, and ended within 0.03 Å of the higher symmetry of space group Cmmm."]}, "run_times": {"this_property": ["Our DFT code, r²SCAN single point with Bader charges (12 atoms, 200 k-points): 29 s on 16 vCPUs (Intel Xeon)."]}}